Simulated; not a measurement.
{"formula": "C6H14N2O2Si", "space_group": "P-1", "property": "orbital make-up of the electronic states", "method": {"name": "r²SCAN+rVV10, with Löwdin's projections of the states", "program": "our DFT code", "known_error": "In our tests on 61 crystals, our DFT code and VASP agreed within 0.05 eV on a centre and 1 point on a share nine times in ten, but another choice of orbitals often changes a share by 10 to 60% of itself, and typically moves a centre by 0.1 eV, or by 0.3 for an early metal's d and 0.7 for a metal's p."}, "notes": ["Our DFT code projects the states on free atoms' orbitals, made orthogonal by Löwdin's method, and our own script averages over energy, so counts and shares are approximate.", "A shell's centre is the mean energy of the middle 80% of its filled states, over all its element's atoms, and its marks are the means around their 10% and 90% points. Its count includes its share of the bonds, so a formally empty shell has one too.", "What a shell has below the lowest energy that is counted, as in the 2s bands of N, O and F, is left out, so its count can be short.", "Energies are from the valence-band top, and states are counted down to −12 eV. A shell may have gaps between its marks, so its centre is a mean and needn't be a level. Weight in a distant band can pull a mark far out, and the centre too.", "The shares of the highest filled and the lowest empty state are means over any states that are degenerate with them. Those within 0.3 eV can differ, since a flatter band nearby can outweigh that state.", "The rest of the states lies in shells that aren't named, such as most elements' outer s, or in no orbital, as between the atoms.", "The remaining notes are on the crystal's structure and ground state.", "In a crystal of molecules, the gap in r²SCAN+rVV10 was typically 35 to 45% narrower than by G₀W₀ in our tests."], "structure": {"cell": {"a": 6.889, "b": 7.248, "c": 10.456, "alpha": 90.79, "beta": 83.31, "gamma": 63.66}, "sites": [["N", "2i", 0.0713, 0.2193, 0.3862], ["N", "2i", 0.3146, 0.3447, 0.0206], ["H", "2i", -0.0343, 0.7649, 0.0493], ["H", "2i", 0.0768, 0.3202, 0.6854], ["H", "2i", 0.1366, 0.0593, 0.6612], ["H", "2i", 0.1929, 0.7263, 0.1272], ["H", "2i", 0.1858, 0.5833, 0.7748], ["H", "2i", 0.1649, 0.8359, 0.9749], ["H", "2i", 0.2706, 0.7859, 0.3959], ["H", "2i", 0.2638, 0.0158, 0.1342], ["H", "2i", 0.2991, 0.5318, 0.3993], ["H", "2i", 0.3144, 0.1491, 0.5779], ["H", "2i", 0.3175, 0.6582, 0.5415], ["H", "2i", 0.403, 0.3329, 0.7851], ["H", "2i", 0.445, 0.5566, 0.8014], ["H", "2i", 0.4027, 0.9558, 0.8287], ["Si", "2i", 0.3564, 0.1353, 0.1972], ["C", "2i", 0.0059, 0.2392, 0.5074], ["C", "2i", 0.1406, 0.7228, 0.0333], ["C", "2i", 0.1447, 0.1894, 0.613], ["C", "2i", 0.2351, 0.6795, 0.4562], ["C", "2i", 0.262, 0.5133, 0.9654], ["C", "2i", 0.328, 0.4936, 0.8231], ["O", "2i", 0.2416, 0.3795, 0.1576], ["O", "2i", 0.3043, 0.1422, 0.3568]], "relaxed_in": "r²SCAN+rVV10", "starting_structure": "a measured one from the Crystallography Open Database"}, "values": {"filled_shells": {"N 2p": {"electrons_per_atom": 3.2, "centre_eV": -3.14, "lower_mark_eV": -7.5, "upper_mark_eV": -0.4}, "H 1s": {"electrons_per_atom": 0.7, "centre_eV": -3.98, "lower_mark_eV": -6.7, "upper_mark_eV": -1.9}, "Si 3p": {"electrons_per_atom": 1.5, "centre_eV": -3.77, "lower_mark_eV": -6.9, "upper_mark_eV": -2.0}, "C 2p": {"electrons_per_atom": 2.9, "centre_eV": -4.27, "lower_mark_eV": -6.4, "upper_mark_eV": -1.9}, "O 2p": {"electrons_per_atom": 4.6, "centre_eV": -3.67, "lower_mark_eV": -7.8, "upper_mark_eV": -0.3}}, "shares_within_0.3_eV_of_the_valence_band_top_percent": {"O 2p": 39, "N 2p": 26, "C 2p": 23, "H 1s": 8, "the rest": 2}, "shares_within_0.3_eV_of_the_conduction_band_bottom_percent": {"C 2p": 41, "N 2p": 31, "H 1s": 16, "O 2p": 3, "Si 3p": 2, "the rest": 7}, "shares_of_the_highest_filled_state_percent": {"O 2p": 39, "N 2p": 27, "C 2p": 21, "H 1s": 10, "the rest": 3}, "shares_of_the_lowest_empty_state_percent": {"C 2p": 36, "N 2p": 26, "H 1s": 18, "Si 3p": 6, "O 2p": 1, "the rest": 12}}, "ground_state": {"method": "r²SCAN+rVV10", "program": "our DFT code", "energy_above_hull_meV_per_atom": 368, "magnetic_order": "none"}, "notes_on_the_results": {"notes": ["The remaining notes are on the crystal's structure and ground state.", "Its volume ends 8% smaller than in the measured structure from which it began. The calculation leaves out thermal and zero-point expansion."]}, "run_times": {"this_property": ["Our DFT code, r²SCAN+rVV10 single point with density of states (50 atoms, 48 k-points, 486-point k-mesh for the density of states): 82 s on 16 vCPUs (AMD EPYC)."]}}